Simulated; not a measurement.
{"formula": "Cu2ScAlO4", "space_group": "P-3m1", "property": "Bader charges", "method": {"name": "r²SCAN, with Bader's analysis of the density", "program": "our DFT code", "known_error": "In our tests on over 100 crystals, our DFT code's and VASP's mean charges of an element differed by 0.01 e in the median, and by about 0.3 e at most, in perchlorates, where our DFT code's match a calculation with all the electrons."}, "notes": ["Sites are numbered by element in the order of the structure's list, and are given only where an element's atoms differ by 0.05 e or more.", "A Bader charge is not an oxidation state: in a salt it's usually smaller, and in an alloy it also counts how the atoms share the space.", "Our own script averages the atoms' charges, and gives any maximum of the density on a bond between two like atoms of a non-metal or metalloid to those atoms.", "The remaining notes are on the crystal's structure and ground state.", "r²SCAN binds monovalent Cu in oxides too weakly against divalent Cu and the metal, by about 0.1 eV for each Cu atom in our test against measurement. So it makes Cu₂O unstable against CuO and Cu, though the real one is stable.", "r²SCAN puts Cu's and Ag's filled d levels too high, so such a compound's gap is typically 0.8 to 1.5 eV too narrow, and can close."], "structure": {"cell": {"a": 3.029, "c": 11.388}, "sites": [["Cu", "2d", "1/3", "2/3", 0.257], ["Sc", "1a", 0, 0, 0], ["Al", "1b", 0, 0, 0.5], ["O", "2d", "1/3", "2/3", 0.0964], ["O", "2d", "1/3", "2/3", 0.4197]], "relaxed_in": "r²SCAN", "starting_structure": "a calculated one from the Open Quantum Materials Database"}, "values": {"mean_charges_e": {"Cu": 0.58, "Sc": 2.04, "Al": 2.58, "O": -1.45}, "charges_of_unlike_sites_e": {"O1": -1.32, "O2": -1.57}, "mean_basin_volumes_Å3": {"Cu": 14.7, "Sc": 7.8, "Al": 3.5, "O": 12.5}}, "ground_state": {"method": "r²SCAN", "program": "our DFT code", "energy_above_hull_meV_per_atom": 83, "magnetic_order": "none"}, "run_times": {"this_property": ["Our DFT code, r²SCAN single point with Bader charges (8 atoms, 576 k-points): 9 s on 4 vCPUs (AMD EPYC)."]}}